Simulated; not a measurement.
{"formula": "MnInCl2F", "space_group": "P4/mmm", "property": "magnetic ground state among collinear orders", "method": {"name": "r²SCAN+U (U = 1.7 eV on Mn)", "program": "dft", "known_error": "On oxides and halides with a U in our tests, it told rightly whether a magnet has a net moment or is an antiferromagnet in 158 of 184, missed measured ordered moments by 0.3 μB on average, and gave an order to 10 of 11 that really have none. Its competing phases and elements may have used any of our builds. Put on one zero, their energies agreed within 0.13 meV per atom in nine of ten, but about one magnetic run in fifty ended in another state."}, "notes": ["The moments are spins alone, and a site's is that within a sphere whose radius is about 0.4 of its atom's shortest bond.", "In our tests on five chlorides and bromides, the gap in r²SCAN with a U was up to 1.5 eV too narrow. We have tested no fluoride, whose gap may be several eV too narrow."], "caution": "Some of these results are doubtful; see the notes after them.", "values": {"magnetic_order": "antiferromagnetic", "kind_of_order_is_decided_in_this_method": true, "net_moment_μB_per_formula_unit": 0.0, "site_moments_μB": {"Mn": [4.1, -4.1]}, "list_of_orders": [{"order": "the ground state's order (spins opposed in all of the Mn–Mn pairs at 4.06 Å and all at 5.21 Å)", "energy_meV_per_magnetic_atom": -35}, {"order": "spins opposed in none of the Mn–Mn pairs at 4.06 Å and all at 5.21 Å", "energy_meV_per_magnetic_atom": -28}, {"order": "spins opposed in all of the Mn–Mn pairs at 4.06 Å and half at 5.21 Å", "energy_meV_per_magnetic_atom": -23}, {"order": "spins opposed in none of the Mn–Mn pairs at 4.06 Å and half at 5.21 Å", "energy_meV_per_magnetic_atom": -15.0}, {"order": "parallel spins", "energy_meV_per_magnetic_atom": 0}]}, "structure": {"cell": {"a": 5.195, "c": 4.047}, "sites": [["Mn", "1a", 0, 0, 0], ["In", "1d", 0.5, 0.5, 0.5], ["Cl", "2f", 0, 0.5, 0], ["F", "1b", 0, 0, 0.5]], "relaxed_in": "r²SCAN+U (U = 1.7 eV on Mn)", "starting_structure": "a calculated one from the Alexandria database"}, "ground_state": {"method": "r²SCAN+U", "program": "dft", "energy_above_hull_meV_per_atom": 29}, "notes_on_the_results": {"notes": ["By their coarse meshes of k-points, the list's energies can be several meV off.", "Spins are opposed in all of the Mn–Mn pairs at 4.05 Å and in all at 5.19 Å. The spins form alternating (111) layers, 2.7 Å apart. The pairs that Cl or F bridges at over 140° are Mn–F–Mn at 4.05 Å (180°), all opposed; and Mn–Cl–Mn at 5.19 Å (180°), all opposed.", "This is the lowest state found from six collinear starts. The list's distances and energies, per Mn, are from rougher runs with fewer k-points, on the structure relaxed from parallel spins. With the two compared states relaxed and with the full k-points, this state lies 36 meV per Mn below parallel spins. The list leaves out further states, from −9.6 up."]}}